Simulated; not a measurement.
{"material": "amorphous SiO₂/largely crystalline HfO₂ with an oxide layer of 75% Be and 25% Sc", "family": "dipole layers between amorphous silica and largely crystalline hafnia", "design": {"dopant": "Sc", "codopant": "Be", "share": 75}, "added_cations_1e14_per_cm2": {"Be": 5.44, "Sc": 1.81}, "method": "Learned potentials made this structure. NEP89 quenched the two films, and PET-MAD relaxed them, and then, with every mass set to 25 u, melted the middle of the stack at 5000 K, held it at 3200 K for 4.5 ps, cooled it to 1400 K in 9 ps and then to 100 K, and relaxed it. r²SCAN at 500 eV (PAW, Γ point, dipole correction) then relaxed it for up to 12 steps, towards 0.12 eV/Å. Atoms tagged 0 stayed where the potentials put them, and those tagged 2 moved as one body. The undoped stacks' and crystalline oxides' values were calculated beforehand in the DFT code, with the same PAW files. A threshold shift is the vacuum step of a blank, which is the same stack with a layer of HfO₂, less this stack's.", "check_against_measurements": "This method missed its check: for six elements, differences between mean shifts were 0.32 V off, where 0.25 was allowed and predicting no change gives 0.44. That supports a large change's direction, and not its size. The other quantities are unchecked. No measured shift was compared for Be. Measured with Sc alone, in other stacks: −0.05 V for a whole film of its oxide, with fixed charge taken out (Adachi et al., ECS Transactions 11(4), 157, 2007).", "limits": "There is no silicon channel, gate metal or fixed charge, and the layer was put at the interface by hand. The potentials have no explicit long-range electrostatics. PET-MAD's energies favour large dipoles more than r²SCAN's do, so it probably exaggerates differences between layers. The slab's free faces can set its gap. The melt's height is fixed by an assumed volume for each oxide, which the added thickness mostly repeats.", "note": "This is one small glass. Its step scatters from glass to glass by 0.6 to 1.2 V, depending on the layer, so only the mean of many is a prediction. A state's shares are as the DFT code divides it among the atoms, and another division would give other shares.", "zero_of_the_shifts": "The blank only adds HfO₂ to HfO₂, which should shift nothing, yet its vacuum step lies 0.26 ± 0.05 V from that of the stack with no layer, for an unknown cause. So the zero of these shifts is unsure by about that much, and those from the blank were mostly more negative than the measured ones.", "threshold_shift_of_all_cells_V": {"mean": 0.051, "standard_error": 0.065, "cells": 128, "mean_from_the_stack_with_no_layer": 0.316}, "r2SCAN": {"vacuum_step_hafnia_less_silica_eV": -1.002, "slab_gap_eV": 3.892, "highest_filled_state_shares": {"Si": 0.0, "O": 0.94, "Hf": 0.06, "Be": 0.0, "Sc": 0.0}, "lowest_empty_state_shares": {"Si": 0.0, "O": 0.37, "Hf": 0.59, "Be": 0.01, "Sc": 0.02}, "threshold_shift_V": -0.915, "largest_force_left_eV_per_angstrom": 0.102, "dopants": {"Be": {"effective_coordination_number": 3.13, "oxygen_bond_angstrom": 1.574, "share_of_its_oxygens_on_Si": 0.65, "share_of_its_oxygens_on_Hf": 0.59}, "Sc": {"effective_coordination_number": 5.36, "oxygen_bond_angstrom": 2.075, "share_of_its_oxygens_on_Si": 0.0, "share_of_its_oxygens_on_Hf": 1.0}}, "Si_O_Si_bridges": 40, "oxygens_on_one_Si": 16, "O_O_bonds": 0}, "structure_from_the_learned_potentials": {"cell_angstrom": [10.5, 10.5, 28.0], "elements": "Si Si O O Si O Si O O O O O Si O O O Si O O O O Si O O Si O O O O O Si O O O O O O Si O O Si O O O Si O O O O O O Si O Si O O O Si O Si Si O Si Si Si Si Si O Si O Si O O O O Hf O Hf O O Hf O O Hf Hf Hf O Hf Hf O Hf O O O O O O O O Hf Hf O O O Hf Hf O Hf O O O O O Hf O O Hf Hf O O O Hf O O O O O Hf O O O Hf Hf O O O O Hf Hf Hf O O O O Be O Be Be O Be Be Sc O O O O O O Sc O Be", "tags": "11101100101010010100111100111001100011101110011100100000011110100000011022212222111112112111122221212221221222112112221111211121112221221121212111111111111111111", "positions_angstrom": [[7.024, 7.502, 12.642], [0.738, 6.051, 10.472], [10.003, 7.403, 10.034], [8.092, 8.083, 7.844], [0.272, 3.076, 9.136], [8.609, 5.053, 16.474], [3.524, 4.917, 7.87], [3.116, 3.634, 6.926], [1.302, 9.323, 9.617], [4.098, 6.416, 5.378], [3.425, 2.454, 12.493], [0.769, 2.7, 5.949], [0.663, 10.217, 13.906], [2.774, 8.664, 6.348], [2.64, 6.227, 7.511], [8.089, 1.284, 9.218], [5.498, 5.743, 6.01], [0.472, 4.646, 9.653], [1.29, 6.825, 5.422], [4.812, 10.078, 5.942], [3.777, 8.855, 10.61], [3.759, 5.614, 10.489], [2.313, 6.47, 10.337], [2.741, 0.747, 10.638], [6.309, 0.128, 6.136], [5.06, 5.32, 7.517], [7.47, 6.568, 11.365], [5.334, 6.049, 10.06], [3.456, 4.448, 9.393], [6.863, 2.955, 7.58], [2.055, 2.389, 6.905], [5.794, 2.032, 10.015], [1.597, 0.684, 13.045], [10.346, 6.828, 7.763], [1.585, 2.335, 8.463], [8.13, 5.674, 8.858], [9.482, 10.117, 10.968], [6.69, 2.681, 11.274], [3.508, 9.395, 16.679], [6.619, 6.899, 5.954], [8.982, 1.149, 10.535], [10.259, 2.148, 10.362], [6.863, 6.62, 14.056], [3.594, 10.123, 8.377], [2.75, 7.057, 6.117], [0.273, 5.984, 11.988], [7.139, 4.085, 10.607], [3.091, 8.045, 13.028], [6.418, 1.572, 5.377], [9.166, 7.465, 5.522], [5.643, 8.247, 12.338], [3.431, 10.082, 6.771], [10.021, 4.987, 6.012], [7.791, 7.989, 6.237], [2.642, 0.963, 6.407], [6.151, 4.342, 5.403], [6.517, 0.387, 7.721], [4.162, 8.868, 12.191], [8.197, 8.543, 12.904], [2.798, 9.868, 9.782], [2.976, 0.97, 12.222], [9.66, 3.036, 7.932], [6.937, 5.615, 10.155], [9.029, 7.041, 8.684], [10.364, 6.546, 6.152], [6.956, 3.012, 5.946], [6.589, 1.735, 8.607], [8.534, 3.008, 5.55], [9.867, 3.431, 6.357], [1.802, 6.58, 14.705], [9.335, 4.021, 15.426], [7.341, 9.453, 5.684], [6.041, 7.356, 22.617], [8.433, 9.105, 20.61], [3.233, 0.356, 22.564], [4.147, 3.936, 13.519], [5.712, 2.106, 20.806], [9.85, 0.352, 21.095], [6.04, 0.357, 22.617], [3.184, 9.107, 20.607], [7.571, 7.427, 15.965], [0.133, 3.261, 16.171], [3.327, 5.501, 16.89], [7.795, 1.978, 18.675], [0.091, 6.932, 13.738], [7.184, 9.105, 22.194], [9.531, 3.653, 18.928], [0.298, 2.131, 17.908], [4.599, 7.356, 21.09], [1.748, 3.395, 18.403], [5.271, 0.076, 17.077], [1.125, 10.013, 15.405], [6.078, 3.031, 12.75], [5.712, 5.605, 20.805], [3.183, 2.107, 20.608], [0.791, 0.353, 22.62], [3.183, 5.609, 20.608], [1.804, 0.876, 17.557], [8.481, 3.857, 22.569], [9.338, 5.697, 18.291], [1.936, 5.603, 22.195], [6.04, 3.857, 22.619], [0.461, 9.105, 20.807], [4.132, 10.417, 12.706], [7.186, 5.605, 22.195], [1.936, 2.104, 22.195], [7.03, 0.148, 18.351], [7.185, 2.105, 22.195], [0.791, 3.854, 22.623], [3.232, 3.856, 22.563], [4.286, 5.996, 14.351], [5.937, 8.65, 16.528], [8.433, 2.107, 20.611], [5.182, 4.037, 17.052], [6.472, 0.725, 15.491], [3.233, 7.356, 22.566], [9.848, 7.354, 21.095], [4.6, 3.857, 21.091], [4.488, 0.43, 18.924], [6.765, 3.485, 18.041], [8.298, 3.006, 14.662], [4.326, 7.438, 16.966], [0.461, 5.604, 20.808], [5.881, 6.072, 16.423], [2.797, 3.659, 14.93], [9.944, 7.568, 19.026], [0.46, 2.104, 20.81], [8.364, 0.654, 15.437], [4.551, 2.106, 16.874], [4.231, 7.19, 18.824], [0.792, 7.354, 22.62], [1.937, 9.103, 22.194], [9.849, 3.854, 21.096], [4.242, 3.939, 18.894], [8.482, 7.356, 22.57], [8.482, 0.354, 22.568], [8.552, 9.424, 16.467], [8.639, 9.116, 18.486], [4.6, 0.357, 21.092], [1.571, 4.858, 15.805], [5.711, 9.107, 20.804], [9.687, 0.458, 18.958], [8.433, 5.608, 20.61], [3.812, 5.132, 11.988], [3.15, 6.861, 13.898], [0.725, 5.67, 17.599], [0.003, 9.054, 10.256], [6.844, 3.233, 14.132], [8.888, 1.77, 16.991], [9.281, 9.557, 12.579], [5.712, 5.762, 14.826], [3.315, 2.004, 18.53], [9.349, 7.334, 15.153], [0.298, 8.865, 13.012], [7.953, 1.721, 11.681], [7.875, 7.218, 17.917], [10.32, 4.923, 14.485], [9.563, 0.252, 13.806], [2.542, 5.264, 18.733], [5.781, 4.038, 14.937], [2.14, 10.2, 16.544]]}, "structure_after_r2SCAN": {"cell_angstrom": [10.5, 10.5, 28.0], "elements": "Si Si O O Si O Si O O O O O Si O O O Si O O O O Si O O Si O O O O O Si O O O O O O Si O O Si O O O Si O O O O O O Si O Si O O O Si O Si Si O Si Si Si Si Si O Si O Si O O O O Hf O Hf O O Hf O O Hf Hf Hf O Hf Hf O Hf O O O O O O O O Hf Hf O O O Hf Hf O Hf O O O O O Hf O O Hf Hf O O O Hf O O O O O Hf O O O Hf Hf O O O O Hf Hf Hf O O O O Be O Be Be O Be Be Sc O O O O O O Sc O Be", "tags": "11101100101010010100111100111001100011101110011100100000011110100000011022212222111112112111122221212221221222112112221111211121112221221121212111111111111111111", "positions_angstrom": [[7.12, 7.52, 12.602], [0.755, 6.06, 10.432], [10.017, 7.415, 10.014], [8.092, 8.083, 7.844], [0.278, 3.084, 9.128], [8.753, 5.018, 16.399], [3.524, 4.917, 7.87], [3.116, 3.634, 6.926], [1.335, 9.303, 9.602], [4.098, 6.416, 5.378], [3.492, 2.499, 12.428], [0.769, 2.7, 5.949], [0.797, 10.172, 13.837], [2.774, 8.664, 6.348], [2.64, 6.227, 7.511], [8.1, 1.288, 9.202], [5.498, 5.743, 6.01], [0.492, 4.656, 9.614], [1.29, 6.825, 5.422], [4.812, 10.078, 5.942], [3.815, 8.856, 10.607], [3.763, 5.631, 10.485], [2.327, 6.496, 10.304], [2.767, 0.75, 10.61], [6.309, 0.128, 6.136], [5.06, 5.32, 7.517], [7.518, 6.568, 11.329], [5.348, 6.047, 10.07], [3.468, 4.455, 9.396], [6.863, 2.955, 7.58], [2.055, 2.389, 6.905], [5.803, 2.022, 10.016], [1.729, 0.688, 13.038], [10.346, 6.828, 7.763], [1.585, 2.335, 8.463], [8.13, 5.674, 8.858], [9.522, 10.119, 10.927], [6.723, 2.666, 11.256], [3.658, 9.398, 16.603], [6.619, 6.899, 5.954], [9.006, 1.147, 10.511], [10.268, 2.161, 10.355], [6.97, 6.631, 14.001], [3.594, 10.123, 8.377], [2.75, 7.057, 6.117], [0.287, 5.976, 11.939], [7.154, 4.079, 10.597], [3.25, 8.112, 13.076], [6.418, 1.572, 5.377], [9.166, 7.465, 5.522], [5.765, 8.305, 12.279], [3.431, 10.082, 6.771], [10.021, 4.987, 6.012], [7.791, 7.989, 6.237], [2.642, 0.963, 6.407], [6.151, 4.342, 5.403], [6.517, 0.387, 7.721], [4.279, 8.914, 12.168], [8.307, 8.543, 12.864], [2.823, 9.856, 9.783], [3.07, 1.004, 12.173], [9.66, 3.036, 7.932], [6.951, 5.609, 10.146], [9.029, 7.041, 8.684], [10.364, 6.546, 6.152], [6.956, 3.012, 5.946], [6.589, 1.735, 8.607], [8.534, 3.008, 5.55], [9.867, 3.431, 6.357], [1.94, 6.536, 14.619], [9.472, 4.005, 15.339], [7.341, 9.453, 5.684], [6.227, 7.343, 22.514], [8.619, 9.092, 20.507], [3.419, 0.342, 22.462], [4.26, 3.945, 13.482], [5.898, 2.093, 20.703], [10.036, 0.339, 20.992], [6.226, 0.343, 22.514], [3.369, 9.093, 20.505], [7.698, 7.453, 15.887], [0.275, 3.237, 16.065], [3.455, 5.52, 16.84], [7.95, 1.978, 18.59], [0.222, 6.917, 13.696], [7.37, 9.092, 22.092], [9.695, 3.63, 18.828], [0.446, 2.109, 17.799], [4.785, 7.342, 20.987], [1.902, 3.377, 18.289], [5.428, 0.075, 16.992], [1.256, 9.912, 15.33], [6.135, 3.011, 12.736], [5.898, 5.592, 20.702], [3.369, 2.094, 20.505], [0.977, 0.339, 22.518], [3.369, 5.596, 20.505], [1.958, 0.873, 17.421], [8.667, 3.843, 22.466], [9.471, 5.684, 18.206], [2.122, 5.59, 22.092], [6.226, 3.844, 22.516], [0.647, 9.091, 20.704], [4.269, 10.482, 12.622], [7.372, 5.592, 22.092], [2.122, 2.09, 22.092], [7.192, 0.148, 18.266], [7.371, 2.091, 22.093], [0.977, 3.84, 22.52], [3.417, 3.842, 22.46], [4.429, 5.99, 14.311], [6.076, 8.659, 16.422], [8.618, 2.093, 20.508], [5.345, 4.048, 17.002], [6.614, 0.749, 15.385], [3.418, 7.343, 22.463], [10.034, 7.34, 20.992], [4.786, 3.843, 20.988], [4.654, 0.428, 18.829], [6.928, 3.503, 17.984], [8.425, 2.998, 14.574], [4.469, 7.441, 16.898], [0.646, 5.59, 20.706], [6.028, 6.074, 16.371], [2.967, 3.634, 14.928], [10.104, 7.554, 18.923], [0.646, 2.091, 20.707], [8.495, 0.662, 15.343], [4.731, 2.112, 16.798], [4.452, 7.215, 18.752], [0.978, 7.34, 22.517], [2.123, 9.089, 22.091], [10.034, 3.84, 20.993], [4.386, 3.927, 18.813], [8.668, 7.343, 22.467], [8.668, 0.341, 22.465], [8.674, 9.43, 16.372], [8.818, 9.115, 18.386], [4.786, 0.344, 20.989], [1.708, 4.841, 15.75], [5.897, 9.093, 20.702], [9.866, 0.446, 18.85], [8.618, 5.594, 20.507], [3.783, 5.174, 11.994], [3.294, 6.858, 13.856], [0.859, 5.645, 17.525], [0.035, 9.048, 10.239], [6.95, 3.209, 14.099], [9.032, 1.754, 16.898], [9.395, 9.549, 12.53], [5.852, 5.754, 14.787], [3.469, 1.99, 18.423], [9.496, 7.34, 15.098], [0.425, 8.85, 12.895], [7.983, 1.706, 11.664], [8.027, 7.22, 17.824], [10.45, 4.918, 14.408], [9.705, 0.223, 13.732], [2.658, 5.233, 18.661], [5.922, 4.05, 14.896], [2.29, 10.171, 16.445]]}, "run_times": ["melt and quench of 2 cells with the learned potential PET-MAD, 64 runs (161 atoms): 1,920 to 4,810 s each on 4 vCPUs (AMD EPYC, Intel Xeon).", "r²SCAN relaxation, 128 runs (161 atoms): 111 to 1,269 s each on 16 vCPUs (AMD EPYC, Intel Xeon).", "HSE06 single point, 4 runs (161 atoms): 605 to 812 s each on 16 vCPUs (AMD EPYC, Intel Xeon)."]}